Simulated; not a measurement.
{"formula": "Y6TeO12", "space_group": "R-3", "property": "elastic stiffness", "method": {"name": "r²SCAN, from the stresses under strains of about 1% with the atoms relaxed, at 0 K", "program": "dft", "known_error": "In our tests of r²SCAN on semiconductors and insulators without moments, the bulk modulus was typically 6% from the measured one (167 crystals), and the shear modulus 4%, mostly too high (57)."}, "notes": ["The constants are the independent ones, in Voigt's notation, with x along a and y in the plane of a and b.", "The first three moduli are a polycrystal's, as Hill's means of Reuss's and Voigt's bounds, and they give the sound speeds and the Debye temperature. The hydrostatic bulk modulus is a single crystal's, in the limit of zero pressure. The minimum conductivity is Cahill's estimate of what vibrations alone would carry in the same solid fully disordered, at high temperature, and isn't the crystal's.", "An elastically stable crystal can still have unstable vibrations.", "The values leave out spin–orbit coupling.", "The remaining notes are on the crystal's structure and ground state.", "The gap in r²SCAN is typically 20 to 30% too narrow, by our tests."], "structure": {"cell": {"a": 9.784, "c": 9.334}, "sites": [["Y", "18f", 0.0415, 0.2532, 0.6441], ["Te", "3a", 0, 0, 0], ["O", "18f", 0.0318, 0.2241, 0.4011], ["O", "18f", 0.0408, 0.1849, 0.8888]], "relaxed_in": "r²SCAN", "starting_structure": "a calculated one from the Materials Project"}, "values": {"bulk_modulus_GPa": 154, "shear_modulus_GPa": 75.8, "young_modulus_GPa": 195, "poisson_ratio": 0.29, "elastically_stable": true, "elastic_constants_GPa": {"C11": 251, "C12": 118, "C13": 95.6, "C33": 266, "C44": 81.5, "C14": -5.2, "C15": 3.1}, "density_g_per_cm3": 5.49, "hydrostatic_bulk_modulus_GPa": 154, "bulk_modulus_bounds_GPa": [154, 154], "shear_modulus_bounds_GPa": [75.2, 76.5], "universal_anisotropy_index": 0.09, "bulk_over_shear_modulus": 2.03, "young_moduli_along_x_y_z_GPa": [184, 184, 217], "linear_compressibilities_along_x_y_z_per_TPa": [2.14, 2.14, 2.22], "longitudinal_sound_speed_km_per_s": 6.82, "transverse_sound_speed_km_per_s": 3.72, "mean_sound_speed_km_per_s": 4.14, "debye_temperature_K": 517, "minimum_lattice_thermal_conductivity_W_per_m_K": 1.4}, "ground_state": {"method": "r²SCAN", "program": "dft", "energy_above_hull_meV_per_atom": 0, "magnetic_order": "none"}, "run_times": {"this_property": ["r²SCAN relaxation in a fixed cell for the elastic constants, 5 runs (19 atoms, 81 k-points): from 12 s (2 steps) to 68 s (6 steps) on 16 vCPUs, summing to 3.5 min."]}}